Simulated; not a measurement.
{"formula": "ZnSe", "space_group": "F-43m", "property": "a first look at the mean thermal expansion and, from orthorhombic up, each axis's", "method": {"name": "quasi-harmonic phonons in a learned potential, starting from the crystal as relaxed in r²SCAN", "program": "the learned potential PET-OMat", "settings": {"potential": "PET-OMat"}, "run_in": "PET-OMat", "by_quantity": ["bulk modulus: PET-OMat, Reuss's bound at 300 K, on a structure that the potential relaxed and DFT didn't", "Grüneisen parameter, linear thermal expansion: PET-OMat, quasi-harmonic to first order, on a structure that the potential relaxed and DFT didn't, at 300 K", "heat capacity: PET-OMat, quasi-harmonic to first order, at constant pressure, on a structure that the potential relaxed and DFT didn't, at 300 K", "mean linear thermal expansion: PET-OMat, quasi-harmonic to first order, on a structure that the potential relaxed and DFT didn't"], "in_general": "The potential, not DFT, relaxes the crystal, whose phonons are calculated with it pulled and pushed. Grüneisen's relation gives the expansion, at the volume of 0 K. A potential's phonons can change erratically with strain. Which axis expands most is often wrong. The potential gives the forces and stresses. Our own scripts relax the crystal and take its compliance and force constants by finite differences, phonopy interpolates those, and the scripts sum over the modes.", "caveats": ["This first-order formula was chosen here over the full quasi-harmonic one because it matched measured expansions better, and this crystal may have been among those compared."]}, "notes": ["Thermal expansion, quasi-harmonic to first order, in the learned potential PET-OMat, which learned PBE. The potential itself relaxed the crystal, to 23.63 Å³ per atom, and every value here is for that structure, which DFT didn't relax. The phonons are on a dense mesh, with the crystal pulled and pushed a little. It leaves out electrons, spins, defects, melting and other changes of phase, and any anharmonicity beyond the modes' shift with strain."], "values": {"mean_linear_thermal_expansion_at_300_K_by_a_learned_potential_in_10⁻⁶/K": 8.7, "mean_linear_thermal_expansion_from_300_to_1000_K_by_a_learned_potential_in_10⁻⁶/K": 9.3, "mean_Grüneisen_parameter_at_300_K_by_a_learned_potential": 0.87, "thermal_pressure_coefficient_at_300_K_by_a_learned_potential_in_MPa/K": 1.45, "Reuss_bulk_modulus_at_300_K_by_a_learned_potential_in_GPa": "54.1 (and 56.0 at 0 K without vibrations)", "heat_capacity_at_constant_pressure_at_300_K_by_a_learned_potential_in_J/(K·mol_of_atoms)": 24.0, "thermal_expansion_along_a_at_300_K_by_a_learned_potential_in_10⁻⁶/K": 8.7, "thermal_expansion_along_b_at_300_K_by_a_learned_potential_in_10⁻⁶/K": 8.7, "thermal_expansion_along_c_at_300_K_by_a_learned_potential_in_10⁻⁶/K": 8.7}, "structure": {"cell": {"a": 5.666}, "sites": [["Zn", "4a", 0, 0, 0], ["Se", "4c", 0.25, 0.25, 0.25]], "relaxed_in": "r²SCAN", "starting_structure": "a measured one from the Crystallography Open Database"}, "notes_on_the_results": {"notes": ["At 300 K the mean linear coefficient is 8.7 × 10⁻⁶/K. The mean coefficient is 4.6 at 100 K, 7.9 at 200 K, 9.1 at 400 K, 9.2 at 500 K, 9.4 at 700 K, 9.4 at 1000 K and 9.5 at 1300 K, and averages 9.3 from 300 to 1000 K. The modes and the stiffness are kept as at 0 K, so a real crystal's coefficient usually rises further when hot.", "At 300 K the coefficient is the mean Grüneisen parameter, 0.87, times the heat capacity, 1.66 J/(K cm³), over three times the bulk modulus, 55.1 GPa by Reuss's bound, all at the volume that zero-point motion gives at 0 K. The first two multiply to the thermal pressure coefficient, by which the pressure rises at fixed volume: 1.45 MPa/K.", "The lowest third of the modes, at 67 cm⁻¹ on average and with 58% of their kinetic energy on Zn, have a Grüneisen parameter of −0.50, and add −1.7 × 10⁻⁶/K to the mean coefficient. For the middle third (167 cm⁻¹, 51% on Se) those are 1.41 and 4.7, and for the highest (205 cm⁻¹, 57% on Se) 1.78 and 5.8.", "Zero-point motion changes the static crystal's volume by +0.44%, and warming to 300 K by a further +0.49%. That takes the bulk modulus from the static crystal's 56.0 GPa to 54.1. The heat capacity at 300 K is 23.8 J/(K·mol of atoms) at constant volume, and 24.0 at constant pressure."]}, "run_times": {"this_calculation": ["The learned potential PET-OMat, relaxation (2 atoms): 9 s on 4 vCPUs (AMD EPYC).", "The learned potential PET-OMat, relaxation, and quasi-harmonic phonons in supercells (2-atom unit cell): 18 s on 4 vCPUs (AMD EPYC).", "Together these used 1.8 vCPU-minutes."]}}